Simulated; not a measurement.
{"formula": "YWMnSi2", "space_group": "I-4m2", "property": "magnetic ground state among collinear orders", "method": {"name": "r²SCAN", "program": "dft", "known_error": "On metals of V to Ni other than oxides and halides in our tests, it told rightly whether a magnet has a net moment or is an antiferromagnet in 82 of 96, made strong magnets' net moments 14% too large on average, and gave moments to 13 of 22 that have no magnetic order. Its competing phases and elements may have used any of our builds. Put on one zero, their energies agreed within 0.13 meV per atom in nine of ten, but about one magnetic run in fifty ended in another state."}, "notes": ["The moments are spins alone, and a site's is that within a sphere whose radius is about 0.4 of its atom's shortest bond.", "The values with spin–orbit coupling rest on a further run, with no atom moved and the spins started along c. All the others leave it out.", "The polarisation is averaged over about 0.1 eV.", "Moments that are too large can reverse the polarisation's sign, as they do in iron.", "In our tests r²SCAN made most magnetic metals' net moments too large, a few by over half. A weak moment can be several times too large, and even a large one may not be real."], "caution": "Some of these results are doubtful; see the notes after them.", "structure": {"cell": {"a": 3.942, "c": 10.968}, "sites": [["Y", "2a", 0, 0, 0], ["W", "2c", 0, 0.5, 0.25], ["Mn", "2d", 0, 0.5, 0.75], ["Si", "4e", 0, 0, 0.3893]], "relaxed_in": "r²SCAN", "starting_structure": "a calculated one from the Alexandria database"}, "values": {"magnetic_order": "ferromagnetic", "kind_of_order_is_decided_in_this_method": true, "net_moment_μB_per_formula_unit": 2.58, "magnetisation_T": 0.35, "site_moments_μB": {"Y": -0.11, "W": -0.17, "Mn": 3.11, "Si": -0.04}, "spin_polarisation_at_fermi_level_percent": 8, "with_spin_orbit": {"sizes_of_spin_moments_μB": {"W": 0.17, "Mn": 3.12}, "net_spin_moment_μB_per_formula_unit": 2.57}, "without_it_on_the_same_k_points": {"sizes_of_spin_moments_μB": {"W": 0.17, "Mn": 3.11}, "net_spin_moment_μB_per_formula_unit": 2.58}, "list_of_orders": [{"order": "parallel spins", "energy_meV_per_magnetic_atom": 0}, {"order": "spins opposed in none of the Mn–Mn pairs at 3.94 Å and half at 6.15 Å", "energy_meV_per_magnetic_atom": 22}, {"order": "spins opposed in none of the Mn–Mn pairs at 3.94 Å and all at 6.15 Å", "energy_meV_per_magnetic_atom": 48}, {"order": "spins opposed in half of the Mn–Mn pairs at 3.94 Å and half at 6.15 Å", "energy_meV_per_magnetic_atom": 93}, {"order": "spins opposed in all of the Mn–Mn pairs at 3.94 Å and half at 6.15 Å", "energy_meV_per_magnetic_atom": 139}]}, "ground_state": {"method": "r²SCAN", "program": "dft", "energy_above_hull_meV_per_atom": 56}, "notes_on_the_results": {"notes": ["By their coarse meshes of k-points, the list's energies can be several meV off.", "This is the lowest state found from five collinear starts. The list's distances and energies, per Mn, are from rougher runs with fewer k-points, on the structure relaxed from parallel spins. With the two compared states relaxed and with the full k-points, the best other state of short period (spins opposed in none of the pairs at 3.94 Å and all at 6.15 Å) lies 44 meV per Mn higher. An order that turns over less often, as with two layers up and two down, or unevenly, as with one spin in four, lies closer to parallel spins, at +16.0 meV per Mn with the full k-points, but isn't counted as the best other state."]}}